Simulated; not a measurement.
{"material": "perovskite SrHfO₃ with 2 Sn for Hf in 8 formula units, with its cations in a quasi-random order, stress-free", "wanted": "its permittivity, soft modes and gap, as a capacitor's dielectric", "series": ["perovskite SrMO₃ with 2 Sn for M in 8 formula units, with its cations in a quasi-random order, stress-free: M changes", "perovskite SrHfO₃ with n times 1 Sn for Hf, with its cations in a quasi-random order, stress-free: the share changes", "perovskite AHfO₃ with 2 Sn for Hf in 8 formula units, with its cations in a quasi-random order, stress-free: A changes"], "method": "Plane-wave PAW DFT in VASP 6.6.1 (a patched build, r10), at 0 K and without spin, in a neutral periodic cell, Sr₈Hf₆Sn₂O₂₄. It has a cutoff of 600 eV, mostly the GW potentials, a correction for Pulay stress, and 8 k-points, moved a quarter of a step off Γ. Its cations' order is the one in that cell whose pair correlations are nearest to a random alloy's. The learned potential PET-MAD searched for distortions from 34 shaken starts, and PBEsol relaxed its lowest 2 minima and went on from the lowest. As the cell repeats, its added Sn atoms form endless rows of sites under 4 Å apart. Each functional relaxed the atoms and the lattice itself, and went on downhill wherever a vibration at Γ was unstable, alone or with a strain, whose stiffness was taken from the learned potential. So only distortions with this cell's period were tried. Force constants are by central differences: along all 117 directions in PBEsol, and along the soft and polar ones (16 in r²SCAN+rVV10 and 17 in the LDA) in the others, with PBEsol's between the rest. Optical permittivities and Born charges are by perturbation theory, which VASP doesn't have for meta-GGAs. So each permittivity that is labelled r²SCAN+rVV10 has that functional's structure and forces, but PBEsol's optical part and Born charges on that structure. For fields of 1 MV/cm, the atoms are relaxed at fixed strain under the field's forces on their zero-field Born charges, with the symmetry that the field leaves. Gaps are on a finer mesh through Γ. A hybrid's is for the r²SCAN+rVV10 structure, as PBEsol's gap there plus the hybrid's change from it on a coarse mesh. The dielectric-dependent hybrid is PBE0 with its share of exact exchange set to 1 over PBEsol's mean optical permittivity there.", "definitions": "Permittivities are relative and at fixed strain, for one domain with classical ions at 0 K, and have no part from moving walls, hopping defects or carriers. a, b and c are the conventional axes of the ideal perovskite structure, as this cell deforms them. Where it shears them, values along a, b and c are along the three perpendicular directions that lie nearest to them. A mean is a third of the trace. A numerical range is for every force constant being 0.1 eV/Å² stiffer or softer, and a permittivity is given as over a value where a direction that carries a dipole is too flat to resolve. The permittivity between two fields is the change in electric displacement over the change in field, each applied to the relaxed cell. An axis's soft mode is the lowest transverse vibration that gives at least a tenth of the ions' permittivity along it, or else the one that gives most. Where several give about a tenth, a slight change in the forces can change which that is. A negative frequency is an imaginary one. A polar distortion is one that allows a polarisation which the ions on their ideal sites wouldn't, and may be only a dopant's off-centring. Shifts are from the nearest ideal sites, less the anions' mean shift. Their polarisation has no part from the electrons, and includes that of the atoms that move around a dopant or vacancy, which isn't ferroelectricity. Space groups hold within 0.012 Å, and coordinations are Hoppe's effective ones. A cell's framework is the bonds of the cations on Hf's sites, up to 1.3 times each one's mean length. The cell counts as its phase while it keeps most of the ideal framework's bonds, gains few others, and keeps roughly its shape, so it may be tilted, distorted, or rebuilt around a dopant.", "known_errors": ["Against measurements, where the first method is judged by marks that were set beforehand. In these checks alone, a cell with any polar distortion counts as having a 1/ε of 0, since none of the measured crystals is ferroelectric.", "1/ε of zirconates, hafnates, scandates and like perovskites at room temperature, in r²SCAN+rVV10, PBEsol and the LDA: 22 values are off by a mean 10%, 13% and 11%, or with signs −2.5%, −8% and −2.3% (mark 20%). That passes.", "1/ε between undoped oxides or their axes, in r²SCAN+rVV10, PBEsol and the LDA: 20 changes are off by 23%, 24% and 26% of their mean size (mark 50%); the sign is right in 20, 20 and 20 of 20 (mark 80%). That passes. Scored again afterwards, with each polar cell's own permittivity: 20 changes are off by 24%, 26% and 26% of their mean size; the sign is right in 20, 19 and 20 of 20.", "1/ε with doping or alloying, in rutile, perovskites and MgO, where Al in rutile has only a sign, in r²SCAN+rVV10, PBEsol and the LDA: 7 changes are off by 132%, 122% and 136% of their mean size (mark 50%); the sign is right in 8, 5 and 7 of 10 (mark 80%). That misses. Scored again afterwards, with each polar cell's own permittivity: 7 changes are off by 62%, 72% and 63% of their mean size; the sign is right in 8, 6 and 7 of 10.", "The permittivity in a field has no check against measurements for such oxides.", "Undoped oxides' soft modes at room temperature, in r²SCAN+rVV10, PBEsol and the LDA: 11 values are off by a mean 17%, 27% and 15%, or with signs −14%, −27% and −9% (mark 15%). That misses.", "Undoped oxides' lattice constants at room temperature, in r²SCAN+rVV10, PBEsol and the LDA: 12 values are off by a mean 0.2%, 0.3% and 1.2%, or with signs −0.2%, −0.3% and −1.2% (mark 0.5%). That passes.", "Undoped oxides' optical permittivity, which for the first method is PBEsol's on its structure, in r²SCAN+rVV10, PBEsol and the LDA: 7 values are off by a mean 15%, 16% and 15%, or with signs 15%, 16% and 15% (mark 10%). That misses.", "Undoped oxides' gaps, mostly optical ones, in HSE06, the dielectric-dependent hybrid, r²SCAN+rVV10, PBEsol and the LDA: 18 values are off by a mean 8%, 6%, 29%, 42% and 40%, or with signs −2.6%, 3.0%, −29%, −42% and −40% (mark 10%); 11 changes are off by 38%, 20%, 38%, 48% and 43% of their mean size (mark 50%); the sign is right in 10, 11, 10, 9 and 10 of 11 (mark 80%). That passes.", "A ferroelectric cell's permittivity is that of one frozen domain. So a dopant or strain that makes it more polar can lower it here, and yet raise it at room temperature, by bringing the Curie point nearer. No such permittivity has a check against measurements.", "A finer k-mesh moved a soft mode's force constant by up to 0.1 eV/Å² in rutile, anatase and SrTiO₃, which is about 3% of a permittivity of 100, and 30% of one of 1,000. Equivalent axes can differ by as much. Four cases were repeated whole on finer meshes, which moved their gaps by under 1%.", "In the first 63 repeats in Quantum ESPRESSO, with other potentials, PBEsol's 1/ε differed by a median 3%. Soft crystals differed more: KTaO₃'s permittivity was about 330 here and 2,500 there, and BaO's 109 and 75.", "A doped cell is one arrangement, and not an average over them. So the arrangement, and the cell's shape, can decide the sign of a change, and of a trend with the share.", "The learned potential slightly favours polar forms. Of the first 135 cells that were searched again from another seed, two ended lower, by 1 and 4 meV per formula unit. "], "static_permittivity_along_a_b_c": {"r²SCAN+rVV10": [23.1, 23.1, 24.7], "PBEsol": [24.6, 24.5, 27.2], "LDA": [22.9, 22.8, 25.5]}, "mean_static_permittivity": {"r²SCAN+rVV10": 23.6, "PBEsol": 25.4, "LDA": 23.7}, "principal_static_permittivities": {"r²SCAN+rVV10": [21.2, 24.7, 25.0], "PBEsol": [22.9, 26.3, 27.2], "LDA": [21.5, 24.3, 25.5]}, "optical_permittivity_along_a_b_c": {"PBEsol on the r²SCAN+rVV10 structure": [4.4, 4.4, 4.36], "PBEsol": [4.41, 4.41, 4.37], "LDA": [4.41, 4.41, 4.37]}, "along c (the most polarisable axis in PBEsol)": {"static_permittivity's_numerical_range": {"r²SCAN+rVV10": [24.2, 25.3], "PBEsol": [26.5, 27.9], "LDA": [24.9, 26.2]}, "permittivity_between_fields_of_±1_MV_per_cm": {"r²SCAN+rVV10": 24.6, "PBEsol": 27.2, "LDA": 25.4}, "polarisation_gained_in_each_field_uC_per_cm2": {"r²SCAN+rVV10": [2.09, 2.09], "PBEsol": [2.32, 2.32], "LDA": [2.16, 2.16]}, "energy_stored_in_each_field_J_per_cm3": {"r²SCAN+rVV10": [1.04, 1.04], "PBEsol": [1.16, 1.16], "LDA": [1.08, 1.08]}}, "soft_mode_along_a_b_c_per_cm": {"r²SCAN+rVV10": [136, 136, 138], "PBEsol": [134, 134, 131], "LDA": [142, 207, 137]}, "its_share_of_the_ions'_permittivity": {"r²SCAN+rVV10": [0.15, 0.13, 0.23], "PBEsol": [0.14, 0.11, 0.22], "LDA": [0.13, 0.18, 0.23]}, "the_cell's_lowest_and_highest_optical_vibration_per_cm": {"PBEsol": [67, 805]}, "gap_eV": {"r²SCAN+rVV10": 4.44, "PBEsol": 3.64, "LDA": 3.89, "HSE06": 5.46, "dielectric-dependent hybrid": 6.0}, "dielectric-dependent_hybrid's_share_of_exact_exchange": 0.228, "space_group": {"r²SCAN+rVV10": "P2_1/m", "PBEsol": "P2_1/m", "LDA": "P2_1/m"}, "a_b_c_A": {"r²SCAN+rVV10": [4.066, 4.067, 4.065], "PBEsol": [4.065, 4.066, 4.062], "LDA": [4.03, 4.032, 4.026]}, "angles_deg": {"r²SCAN+rVV10": [90.0, 90.0, 90.2], "PBEsol": [90.0, 90.0, 90.3], "LDA": [90.0, 90.0, 90.4]}, "volume_per_formula_unit_A3": {"r²SCAN+rVV10": 67.22, "PBEsol": 67.14, "LDA": 65.4}, "mean_polar_shift_of_Hf_along_a_b_c_A": {"r²SCAN+rVV10": [0.0, 0.0, 0.0], "PBEsol": [0.0, 0.0, 0.0], "LDA": [0.0, 0.0, 0.0]}, "mean_angle_at_the_anions_that_join_octahedra_deg": {"r²SCAN+rVV10": 158.0, "PBEsol": 156.7, "LDA": 156.0}, "what_explains_them_in_r²SCAN+rVV10": {"by_element": {"Sr": {"mean_bond_A": 2.69, "shortest_bond_A": 2.506, "coordination": 8.3, "largest_shift_A": 0.17, "mean_PBEsol_born_charge_along_a_b_c_e": [2.54, 2.53, 2.47]}, "Sn": {"mean_bond_A": 2.062, "shortest_bond_A": 2.058, "coordination": 6.0, "largest_shift_A": 0.0, "mean_PBEsol_born_charge_along_a_b_c_e": [4.44, 4.5, 4.37]}, "Hf": {"mean_bond_A": 2.074, "shortest_bond_A": 2.07, "coordination": 6.0, "largest_shift_A": 0.0, "mean_PBEsol_born_charge_along_a_b_c_e": [5.63, 5.6, 5.71]}, "O": {"largest_shift_A": 0.44, "mean_PBEsol_born_charge_along_a_b_c_e": [-2.62, -2.62, -2.62]}}, "framework's_bonds": {"ideal": 48, "lost": 0, "new": 0}, "valence_edge": {"over_the_mean_potential_at_the_oxygen_cores_eV": 121.59, "elements'_shares": {"O": 0.95}}, "conduction_edge": {"over_the_mean_potential_at_the_oxygen_cores_eV": 126.03, "elements'_shares": {"O": 0.37, "Sn": 0.32, "Hf": 0.27, "Sr": 0.05}}}, "changes": {"from": "perovskite SrHfO₃, stress-free", "1000 over the mean static permittivity": {"r²SCAN+rVV10": 5.9, "PBEsol": 6.0, "LDA": 6.1, "methods_agree_on_the_sign": "yes"}, "the permittivity between fields of ±1 MV/cm along the most polarisable axis": {"r²SCAN+rVV10": -3.5, "PBEsol": -4.2, "LDA": -3.8, "methods_agree_on_the_sign": "yes"}, "the gap, in eV": {"r²SCAN+rVV10": -0.34, "PBEsol": -0.54, "LDA": -0.25, "HSE06": -0.4, "dielectric-dependent hybrid": -0.39, "methods_agree_on_the_sign": "yes"}}, "second_code": {"method": "PBEsol in Quantum ESPRESSO 7.5, with PseudoDojo's norm-conserving potentials at 100 Ry, on VASP's PBEsol structure and k-points. It has its own optical permittivity, Born charges and forces, with the ions free only along VASP's responses to fields. A negative inverse means that this structure is unstable there.", "1000_over_each_principal_static_permittivity": {"VASP": [36.8, 38.0, 43.7], "Quantum ESPRESSO": [35.2, 36.7, 41.9]}, "mean_optical_permittivity": {"VASP": 4.4, "Quantum ESPRESSO": 4.36}, "its_pressure_less_VASP's_GPa": -1.3}, "r²SCAN+rVV10_structure": {"cell_A": [[8.133, -0.012, 0.0], [-0.012, 8.134, 0.0], [0.0, 0.0, 8.13]], "fractional_positions": {"Sr": "0.0162 0.9927 0.0000; 0.9850 0.0110 0.5000; 0.0123 0.4838 0.0000; 0.9909 0.5142 0.5000; 0.5091 0.9858 0.0000; 0.4877 0.0162 0.5000; 0.5150 0.4890 0.0000; 0.4838 0.5073 0.5000", "Sn": "0.2500 0.2500 0.2500; 0.2500 0.2500 0.7500", "Hf": "0.2500 0.7500 0.2500; 0.2500 0.7500 0.7500; 0.7500 0.2500 0.2500; 0.7500 0.2500 0.7500; 0.7500 0.7500 0.2500; 0.7500 0.7500 0.7500", "O": "0.2769 0.2904 0.0000; 0.0011 0.2178 0.2172; 0.2818 0.0012 0.2171; 0.2231 0.2096 0.5000; 0.0011 0.2178 0.7828; 0.2818 0.0012 0.7829; 0.2058 0.7270 0.0000; 0.0002 0.7805 0.2893; 0.2182 0.4988 0.2829; 0.2942 0.7730 0.5000; 0.0002 0.7805 0.7107; 0.2182 0.4988 0.7171; 0.7129 0.2186 0.0000; 0.4989 0.2822 0.2828; 0.7187 0.0001 0.2893; 0.7871 0.2814 0.5000; 0.4989 0.2822 0.7172; 0.7187 0.0001 0.7107; 0.7792 0.7950 0.0000; 0.4998 0.7195 0.2107; 0.7813 0.4999 0.2107; 0.7208 0.7050 0.5000; 0.4998 0.7195 0.7893; 0.7813 0.4999 0.7893"}}, "run_times": ["a search with the learned potential PET-MAD, 3 runs (20 to 40 atoms): 61 to 154 s each on 16 vCPUs (AMD EPYC, Intel Xeon).", "PBEsol permittivity and Born charges by perturbation theory in Quantum ESPRESSO (40 atoms): 1,791 s on 32 vCPUs (AMD EPYC).", "PBEsol forces on displaced atoms in Quantum ESPRESSO, 3 runs (40 atoms): 399 to 547 s each on 32 vCPUs (AMD EPYC)."]}